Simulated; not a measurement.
{"formula": "CsCa2Cr2H11", "space_group": "I4/mmm", "property": "effective masses", "method": {"name": "r²SCAN without spin–orbit coupling or phonons, as the bare bands' conductivity masses, averaged over each edge's carriers at 300 K", "program": "The DFT code and BoltzTraP2 26.3.1", "known_error": "We have no test on magnets or on bands as narrow as its holes', whose masses depend strongly on the functional, and whose real carriers often hop as small polarons."}, "notes": ["A carrier's mass is the harmonic mean over directions.", "The distance to the next band is the least at one k-point, among the states within 0.1 eV of the edge.", "The moments are held in their order, which a real crystal may have lost at 300 K. Another order, even of nearly the same energy, can halve or double a heavy mass.", "Values are capped at 50 mₑ. A heavier mass is only rough, and the interpolation's noise can make it far too light.", "Coordinates of k are in the reciprocal axes of the conventional cell.", "The remaining notes are on the crystal's structure and ground state.", "r²SCAN can choose the wrong magnetic order, or give one to a crystal that really has none."], "caution": "The crystal's structure or ground state is in some doubt; see the notes after the results.", "structure": {"cell": {"a": 5.361, "c": 14.034}, "sites": [["Cs", "2a", 0, 0, 0], ["Ca", "4d", 0, 0.5, 0.25], ["Cr", "4e", 0, 0, 0.3724], ["H", "2b", 0, 0, 0.5], ["H", "4e", 0, 0, 0.2522], ["H", "16m", 0.2231, 0.2231, 0.3551]], "relaxed_in": "r²SCAN", "starting_structure": "a calculated one, made by putting other elements into a structure from the Materials Project or the Crystallography Open Database and relaxing it with the learned potential PET-OMat"}, "values": {"electron_mass_mₑ": 1.6, "electron_masses_by_direction_mₑ": {"in the ab plane": 1.2, "along c": 4.7}, "electron_density_of_states_mass_mₑ": 1.7, "effective_density_of_conduction_states_at_300_K_per_cm3": 5.4e+19, "conduction_bottom_at": "zone-boundary point k = (0, 0, 1)", "distance_to_the_next_conduction_band_of_its_spin_eV": 0.27, "hole_mass_mₑ": 12, "hole_masses_by_direction_mₑ": {"in the ab plane": 8.2, "along c": "over 50"}, "hole_density_of_states_mass_mₑ": 23, "effective_density_of_valence_states_at_300_K_per_cm3": 2.8e+21, "valence_top_at": "zone-boundary point k = (0.5, 0, 0.5)", "distance_to_the_next_valence_band_of_its_spin_eV": 0.0}, "ground_state": {"method": "r²SCAN", "program": "dft", "energy_above_hull_meV_per_atom": 0, "magnetic_order": "antiferromagnetic"}, "notes_on_the_results": {"notes": ["Holes, whose edge lies at the zone-boundary point k = (0.5, 0, 0.5): 8.21 mₑ in the ab plane and 400 along c, with a harmonic mean of 12.2. Their density-of-states mass, with all bands and valleys, is 23.3 mₑ. At the edge's own wavevector, the next band of its spin lies 0.19 eV lower. Among the states within 0.1 eV of the edge, that vertical distance falls to zero.", "The remaining notes are on the crystal's structure and ground state.", "Without a U, the gap in r²SCAN of a compound with moments on an open d shell can be several times too narrow."]}, "run_times": {"this_property": ["r²SCAN single point with band energies, 5 runs (16 atoms, 200 k-points, spin-polarised): from 10 s (bands at 30 k-points) to 50 s (bands at 320 k-points) on 16 vCPUs (Intel Xeon), summing to 2.5 min.", "r²SCAN single point with band energies (16 atoms, 200 k-points, bands at 1 k-point, spin-polarised): 38 s on 4 vCPUs (Intel Xeon).", "BoltzTraP2, band interpolation and Boltzmann transport (16 atoms, 10 bands, 325 irreducible k-points): 6 s on 4 vCPUs (AMD EPYC).", "Together these used 43 vCPU-minutes."]}}